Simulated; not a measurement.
{"material": "amorphous Pr₀.₇Al₀.₃O₁.₅ on GaN", "family": "amorphous insulators on GaN and silicon carbide", "design": {"channel": "GaN", "host": "Pr", "guest": "Al", "share": 0.3, "nitrogen": 0}, "what": "one periodic stack of amorphous Pr₀.₇Al₀.₃O₁.₅ and GaN(0001), with two interfaces", "formula": "Al12Ga120Pr28H18N120O69", "method": "Quenched from the melt with the learned potential PET-MAD, and partly relaxed in r²SCAN (our DFT code) with the channel's inner planes held. The barriers use this stack's line-up, HSE06 edges for the channel, and dielectric-dependent PBE0 edges for the vibrating glass. The channel is two mirrored halves, whose backs are capped with hydrogen and face each other across a gap.", "check_against_measurements": {"summary": "Barriers for holes were compared with 18 photoemission values from three groups, mostly of simple oxides on GaN. A change of insulator within one group's values was 0.63 eV off, against 1.03 eV for predicting no change, but among the metal oxides alone it was hardly better than predicting no change. Barriers for electrons failed the same check (1.6 eV off, no better than no change), and oxynitrides, the interface's own dipole and the other properties are unchecked.", "properties": {"barrier for holes": {"bar": "missed, with an error in a change of 0.63 eV, where 0.5 was allowed and predicting no change gives 1.03", "least_change_taken_as_resolved": "0.65 eV"}}, "failed": {"barrier for electrons": "an error in a change of 1.63 eV, against a bar of 0.50 and 1.60 for predicting no change"}}, "known_limit": "Against 12 measured cases on GaN and SiC, ten of this method's conduction edges were within about 0.8 eV, as often high as low. MgO's was about 3 eV too low, and that of an oxide of Al and Ti 1.5 eV too high. So a change in the barrier for electrons between insulators was no better than predicting none. Where our DFT code holds a lanthanide's 4f shell in the core, it uses pslibrary's PAW files with an added f projector. That projector was set by agreement with VASP, so a repeat in VASP isn't wholly independent.", "caveats": ["The learned potential treated Pr as La. DFT has Pr with its 4f shell in the core, so the edges leave out any 4f levels.", "By our own rule, a cell is partly crystallised if its cations' strongest Bragg peak is over half a perfect crystal's. Glassy ones have 0.15 to 0.4 of it, and some lie between.", "The hybrid's gaps of these glasses can miss those of real films by about 2 eV either way. Silica's is 9.9 eV against a measured 8.9 (Afanas'ev and Stesmans, 2000), and MgO's barriers on GaN are 2.3 eV for holes and 0.1 for electrons, against a measured 1.2 and 2.8 (Supardan and colleagues, 2019)."], "quench_ps": 13.8, "partly_crystallised": false, "strongest_bragg_peak_of_the_cations": 0.249, "barriers_ev": {"electrons": 1.495, "holes": 0.696}, "r2scan_gap_at_one_k_point_ev": 2.012, "largest_force_left_ev_angstrom": 0.045, "structure_from_learned_potential": {"lattice_angstrom": [[9.567, 5.524, 0.0], [-9.567, 5.524, 0.0], [0.0, 0.0, 47.208]], "sites_fractional": [["Ga", 0.0004, 0.4991, 0.5938], ["Ga", 0.1673, 0.8342, 0.5927], ["Ga", 0.9986, 0.993, 0.597], ["Ga", 0.1669, 0.3288, 0.5934], ["Ga", 0.3316, 0.6617, 0.5922], ["Ga", 0.344, 0.1686, 0.5986], ["Ga", 0.5055, 0.5055, 0.5981], ["Ga", 0.6692, 0.8344, 0.5858], ["Ga", 0.4982, 0.9953, 0.5917], ["Ga", 0.674, 0.3427, 0.5946], ["Ga", 0.8386, 0.6637, 0.593], ["Ga", 0.8281, 0.165, 0.5972], ["N", 0.1666, 0.6651, 0.5798], ["N", 0.3351, 0.0028, 0.5802], ["N", 0.1694, 0.1609, 0.5833], ["N", 0.3363, 0.4974, 0.581], ["N", 0.499, 0.8278, 0.5791], ["N", 0.5041, 0.3393, 0.5824], ["N", 0.6706, 0.6673, 0.5808], ["N", 0.8366, 0.0032, 0.5812], ["N", 0.665, 0.1673, 0.5814], ["N", 0.8388, 0.5002, 0.5789], ["N", 0.0007, 0.8331, 0.5803], ["N", 0.9971, 0.3287, 0.5815], ["Ga", 0.1658, 0.6662, 0.5388], ["Ga", 0.3332, 0.0016, 0.5392], ["Ga", 0.1679, 0.1652, 0.5407], ["Ga", 0.3343, 0.4992, 0.5395], ["Ga", 0.4982, 0.8326, 0.5375], ["Ga", 0.5, 0.3336, 0.5406], ["Ga", 0.6664, 0.6637, 0.5386], ["Ga", 0.8368, 0.0034, 0.5389], ["Ga", 0.6674, 0.1678, 0.5398], ["Ga", 0.834, 0.4994, 0.5385], ["Ga", 0.0001, 0.8338, 0.5392], ["Ga", 0.9994, 0.3328, 0.5398], ["N", 0.0, 0.5, 0.5258], ["N", 0.1667, 0.8333, 0.5258], ["N", 0.0, 0.0, 0.5258], ["N", 0.1667, 0.3333, 0.5258], ["N", 0.3333, 0.6667, 0.5258], ["N", 0.3333, 0.1667, 0.5258], ["N", 0.5, 0.5, 0.5258], ["N", 0.6667, 0.8333, 0.5258], ["N", 0.5, 0.0, 0.5258], ["N", 0.6667, 0.3333, 0.5258], ["N", 0.8333, 0.6667, 0.5258], ["N", 0.8333, 0.1667, 0.5258], ["Ga", 0.0, 0.5, 0.4843], ["Ga", 0.1667, 0.8333, 0.4843], ["Ga", 0.0, 0.0, 0.4843], ["Ga", 0.1667, 0.3333, 0.4843], ["Ga", 0.3333, 0.6667, 0.4843], ["Ga", 0.3333, 0.1667, 0.4843], ["Ga", 0.5, 0.5, 0.4843], ["Ga", 0.6667, 0.8333, 0.4843], ["Ga", 0.5, 0.0, 0.4843], ["Ga", 0.6667, 0.3333, 0.4843], ["Ga", 0.8333, 0.6667, 0.4843], ["Ga", 0.8333, 0.1667, 0.4843], ["N", 0.1667, 0.6667, 0.4707], ["N", 0.3333, 1.0, 0.4707], ["N", 0.1667, 0.1667, 0.4707], ["N", 0.3333, 0.5, 0.4707], ["N", 0.5, 0.8333, 0.4707], ["N", 0.5, 0.3333, 0.4707], ["N", 0.6667, 0.6667, 0.4707], ["N", 0.8333, 1.0, 0.4707], ["N", 0.6667, 0.1667, 0.4707], ["N", 0.8333, 0.5, 0.4707], ["N", 0.0, 0.8333, 0.4707], ["N", 1.0, 0.3333, 0.4707], ["Ga", 0.1667, 0.6667, 0.4293], ["Ga", 0.3333, 1.0, 0.4293], ["Ga", 0.1667, 0.1667, 0.4293], ["Ga", 0.3333, 0.5, 0.4293], ["Ga", 0.5, 0.8333, 0.4293], ["Ga", 0.5, 0.3333, 0.4293], ["Ga", 0.6667, 0.6667, 0.4293], ["Ga", 0.8333, 1.0, 0.4293], ["Ga", 0.6667, 0.1667, 0.4293], ["Ga", 0.8333, 0.5, 0.4293], ["Ga", 0.0, 0.8333, 0.4293], ["Ga", 1.0, 0.3333, 0.4293], ["N", 0.0, 0.5, 0.4157], ["N", 0.1667, 0.8333, 0.4157], ["N", 0.0, 0.0, 0.4157], ["N", 0.1667, 0.3333, 0.4157], ["N", 0.3333, 0.6667, 0.4157], ["N", 0.3333, 0.1667, 0.4157], ["N", 0.5, 0.5, 0.4157], ["N", 0.6667, 0.8333, 0.4157], ["N", 0.5, 0.0, 0.4157], ["N", 0.6667, 0.3333, 0.4157], ["N", 0.8333, 0.6667, 0.4157], ["N", 0.8333, 0.1667, 0.4157], ["Ga", 0.0, 0.5, 0.3743], ["Ga", 0.1667, 0.8333, 0.3743], ["Ga", 0.0, 0.0, 0.3743], ["Ga", 0.1667, 0.3333, 0.3743], ["Ga", 0.3333, 0.6667, 0.3743], ["Ga", 0.3333, 0.1667, 0.3743], ["Ga", 0.5, 0.5, 0.3743], ["Ga", 0.6667, 0.8333, 0.3743], ["Ga", 0.5, 0.0, 0.3743], ["Ga", 0.6667, 0.3333, 0.3743], ["Ga", 0.8333, 0.6667, 0.3743], ["Ga", 0.8333, 0.1667, 0.3743], ["N", 0.1667, 0.6667, 0.3607], ["N", 0.3333, 1.0, 0.3607], ["N", 0.1667, 0.1667, 0.3607], ["N", 0.3333, 0.5, 0.3607], ["N", 0.5, 0.8333, 0.3607], ["N", 0.5, 0.3333, 0.3607], ["N", 0.6667, 0.6667, 0.3607], ["N", 0.8333, 1.0, 0.3607], ["N", 0.6667, 0.1667, 0.3607], ["N", 0.8333, 0.5, 0.3607], ["N", 0.0, 0.8333, 0.3607], ["N", 1.0, 0.3333, 0.3607], ["H", 0.3333, 1.0, 0.3391], ["H", 0.1667, 0.1667, 0.3391], ["H", 0.3333, 0.5, 0.3391], ["H", 0.5, 0.8333, 0.3391], ["H", 0.6667, 0.6667, 0.3391], ["H", 0.6667, 0.1667, 0.3391], ["H", 0.8333, 0.5, 0.3391], ["H", 0.0, 0.8333, 0.3391], ["H", 1.0, 0.3333, 0.3391], ["Ga", 0.0, 0.4986, 0.9991], ["Ga", 0.1749, 0.8327, 0.9989], ["Ga", 0.9987, 0.999, 0.999], ["Ga", 0.1663, 0.332, 0.0004], ["Ga", 0.33, 0.6599, 0.9995], ["Ga", 0.3304, 0.1655, 0.9994], ["Ga", 0.4991, 0.4946, 0.0022], ["Ga", 0.667, 0.8364, 0.9981], ["Ga", 0.5028, 0.003, 0.0096], ["Ga", 0.6678, 0.3316, 0.0056], ["Ga", 0.8358, 0.6682, 0.9972], ["Ga", 0.8388, 0.1681, 0.9998], ["N", 0.1672, 0.6649, 0.0134], ["N", 0.3345, 0.0023, 0.0142], ["N", 0.1654, 0.1648, 0.0132], ["N", 0.3344, 0.4989, 0.0141], ["N", 0.4969, 0.8306, 0.0129], ["N", 0.4967, 0.328, 0.0157], ["N", 0.6676, 0.6684, 0.0121], ["N", 0.8322, 0.998, 0.0133], ["N", 0.6727, 0.1649, 0.016], ["N", 0.8362, 0.5034, 0.0133], ["N", 0.0054, 0.8333, 0.0119], ["N", 0.0012, 0.3343, 0.0142], ["Ga", 0.1665, 0.6663, 0.0547], ["Ga", 0.3307, 0.0004, 0.0561], ["Ga", 0.1661, 0.1664, 0.0547], ["Ga", 0.333, 0.4995, 0.0553], ["Ga", 0.4998, 0.83, 0.0557], ["Ga", 0.4984, 0.3324, 0.0562], ["Ga", 0.6678, 0.6673, 0.0542], ["Ga", 0.8335, 0.9998, 0.0546], ["Ga", 0.6698, 0.1679, 0.0572], ["Ga", 0.8358, 0.5027, 0.055], ["Ga", 0.0004, 0.8333, 0.054], ["Ga", 0.0004, 0.3339, 0.055], ["N", 0.0, 0.5, 0.0686], ["N", 0.1667, 0.8333, 0.0686], ["N", 0.0, 0.0, 0.0686], ["N", 0.1667, 0.3333, 0.0686], ["N", 0.3333, 0.6667, 0.0686], ["N", 0.3333, 0.1667, 0.0686], ["N", 0.5, 0.5, 0.0686], ["N", 0.6667, 0.8333, 0.0686], ["N", 0.5, 0.0, 0.0686], ["N", 0.6667, 0.3333, 0.0686], ["N", 0.8333, 0.6667, 0.0686], ["N", 0.8333, 0.1667, 0.0686], ["Ga", 0.0, 0.5, 0.11], ["Ga", 0.1667, 0.8333, 0.11], ["Ga", 0.0, 0.0, 0.11], ["Ga", 0.1667, 0.3333, 0.11], ["Ga", 0.3333, 0.6667, 0.11], ["Ga", 0.3333, 0.1667, 0.11], ["Ga", 0.5, 0.5, 0.11], ["Ga", 0.6667, 0.8333, 0.11], ["Ga", 0.5, 0.0, 0.11], ["Ga", 0.6667, 0.3333, 0.11], ["Ga", 0.8333, 0.6667, 0.11], ["Ga", 0.8333, 0.1667, 0.11], ["N", 0.1667, 0.6667, 0.1236], ["N", 0.3333, 1.0, 0.1236], ["N", 0.1667, 0.1667, 0.1236], ["N", 0.3333, 0.5, 0.1236], ["N", 0.5, 0.8333, 0.1236], ["N", 0.5, 0.3333, 0.1236], ["N", 0.6667, 0.6667, 0.1236], ["N", 0.8333, 1.0, 0.1236], ["N", 0.6667, 0.1667, 0.1236], ["N", 0.8333, 0.5, 0.1236], ["N", 0.0, 0.8333, 0.1236], ["N", 1.0, 0.3333, 0.1236], ["Ga", 0.1667, 0.6667, 0.165], ["Ga", 0.3333, 1.0, 0.165], ["Ga", 0.1667, 0.1667, 0.165], ["Ga", 0.3333, 0.5, 0.165], ["Ga", 0.5, 0.8333, 0.165], ["Ga", 0.5, 0.3333, 0.165], ["Ga", 0.6667, 0.6667, 0.165], ["Ga", 0.8333, 1.0, 0.165], ["Ga", 0.6667, 0.1667, 0.165], ["Ga", 0.8333, 0.5, 0.165], ["Ga", 0.0, 0.8333, 0.165], ["Ga", 1.0, 0.3333, 0.165], ["N", 0.0, 0.5, 0.1786], ["N", 0.1667, 0.8333, 0.1786], ["N", 0.0, 0.0, 0.1786], ["N", 0.1667, 0.3333, 0.1786], ["N", 0.3333, 0.6667, 0.1786], ["N", 0.3333, 0.1667, 0.1786], ["N", 0.5, 0.5, 0.1786], ["N", 0.6667, 0.8333, 0.1786], ["N", 0.5, 0.0, 0.1786], ["N", 0.6667, 0.3333, 0.1786], ["N", 0.8333, 0.6667, 0.1786], ["N", 0.8333, 0.1667, 0.1786], ["Ga", 0.0, 0.5, 0.2201], ["Ga", 0.1667, 0.8333, 0.2201], ["Ga", 0.0, 0.0, 0.2201], ["Ga", 0.1667, 0.3333, 0.2201], ["Ga", 0.3333, 0.6667, 0.2201], ["Ga", 0.3333, 0.1667, 0.2201], ["Ga", 0.5, 0.5, 0.2201], ["Ga", 0.6667, 0.8333, 0.2201], ["Ga", 0.5, 0.0, 0.2201], ["Ga", 0.6667, 0.3333, 0.2201], ["Ga", 0.8333, 0.6667, 0.2201], ["Ga", 0.8333, 0.1667, 0.2201], ["N", 0.1667, 0.6667, 0.2336], ["N", 0.3333, 1.0, 0.2336], ["N", 0.1667, 0.1667, 0.2336], ["N", 0.3333, 0.5, 0.2336], ["N", 0.5, 0.8333, 0.2336], ["N", 0.5, 0.3333, 0.2336], ["N", 0.6667, 0.6667, 0.2336], ["N", 0.8333, 1.0, 0.2336], ["N", 0.6667, 0.1667, 0.2336], ["N", 0.8333, 0.5, 0.2336], ["N", 0.0, 0.8333, 0.2336], ["N", 1.0, 0.3333, 0.2336], ["H", 0.3333, 1.0, 0.2552], ["H", 0.1667, 0.1667, 0.2552], ["H", 0.3333, 0.5, 0.2552], ["H", 0.5, 0.8333, 0.2552], ["H", 0.6667, 0.6667, 0.2552], ["H", 0.6667, 0.1667, 0.2552], ["H", 0.8333, 0.5, 0.2552], ["H", 0.0, 0.8333, 0.2552], ["H", 1.0, 0.3333, 0.2552], ["Pr", 0.7716, 0.2698, 0.7227], ["O", 0.8849, 0.1614, 0.8777], ["O", 0.933, 0.8304, 0.7626], ["Pr", 0.9729, 0.1413, 0.6651], ["O", 0.2442, 0.3379, 0.8505], ["O", 0.3956, 0.673, 0.8199], ["O", 0.9408, 0.2096, 0.7135], ["O", 0.8397, 0.6827, 0.9582], ["O", 0.6973, 0.6286, 0.7077], ["O", 0.95, 0.6867, 0.6771], ["Pr", 0.2083, 0.8258, 0.8478], ["Pr", 0.7622, 0.7369, 0.6628], ["O", 0.1623, 0.8537, 0.7275], ["O", 0.1429, 0.5885, 0.8514], ["Pr", 0.3333, 0.5842, 0.8733], ["O", 0.4712, 0.3542, 0.7672], ["Al", 0.5636, 0.1736, 0.8338], ["Al", 0.3273, 0.8223, 0.6439], ["O", 0.4854, 0.9521, 0.6296], ["O", 0.9117, 0.373, 0.8045], ["O", 0.1878, 0.8402, 0.631], ["O", 0.3864, 0.1844, 0.6372], ["Al", 0.6119, 0.3513, 0.7826], ["O", 0.6599, 0.8315, 0.8972], ["Pr", 0.3585, 0.3608, 0.6666], ["Pr", 0.6252, 0.0083, 0.8726], ["O", 0.3877, 0.8134, 0.8921], ["O", 0.5746, 0.339, 0.9183], ["O", 0.17, 0.3515, 0.9618], ["Pr", 0.6097, 0.4265, 0.874], ["O", 0.905, 0.9261, 0.6932], ["O", 0.7666, 0.5149, 0.7793], ["Pr", 0.4217, 0.4663, 0.8137], ["O", 0.0899, 0.9337, 0.8239], ["O", 0.2015, 0.4734, 0.6792], ["Pr", 0.8458, 0.7351, 0.8089], ["O", 0.0753, 0.07, 0.9026], ["O", 0.8434, 0.1806, 0.9614], ["Pr", 0.9036, 0.0057, 0.7394], ["O", 0.8374, 0.6358, 0.6309], ["Al", 0.1614, 0.4963, 0.9468], ["O", 0.4978, 0.4581, 0.9638], ["Pr", 0.4071, 0.8807, 0.7239], ["O", 0.5504, 0.3113, 0.8184], ["Pr", 0.0435, 0.092, 0.8552], ["Pr", 0.2508, 0.2923, 0.9216], ["Al", 0.7833, 0.2055, 0.7925], ["O", 0.8174, 0.4084, 0.6848], ["O", 0.5222, 0.5416, 0.6364], ["Pr", 0.4353, 0.8727, 0.937], ["O", 0.9922, 0.0009, 0.9602], ["O", 0.1781, 0.1556, 0.6789], ["Al", 0.3045, 0.3036, 0.7532], ["O", 0.6429, 0.2956, 0.968], ["O", 0.1677, 0.1327, 0.7557], ["Pr", 0.9213, 0.6659, 0.7242], ["O", 0.7988, 0.1389, 0.6357], ["O", 0.5805, 0.6067, 0.8518], ["O", 0.0118, 0.5026, 0.6348], ["O", 0.9763, 0.4887, 0.7486], ["O", 0.6128, 0.6723, 0.788], ["Pr", 0.0519, 0.8594, 0.9344], ["Al", 0.7094, 0.7567, 0.8697], ["Pr", 0.9352, 0.3877, 0.8568], ["O", 0.2694, 0.4217, 0.7742], ["Pr", 0.8462, 0.0355, 0.9283], ["O", 0.4234, 0.0231, 0.8473], ["O", 0.6706, 0.2388, 0.7707], ["O", 0.3436, 0.3913, 0.7201], ["O", 0.6386, 0.0698, 0.9189], ["O", 0.6449, 0.8453, 0.9592], ["Al", 0.9144, 0.6475, 0.8802], ["O", 0.3411, 0.1753, 0.9597], ["Al", 0.1647, 0.4992, 0.6452], ["O", 0.3052, 0.6591, 0.632], ["Al", 0.8696, 0.5154, 0.6526], ["O", 0.6663, 0.1045, 0.8196], ["O", 0.6221, 0.8615, 0.7433], ["Pr", 0.59, 0.8772, 0.7914], ["O", 0.8772, 0.4891, 0.8956], ["Pr", 0.2343, 0.6263, 0.7862], ["O", 0.3692, 0.8689, 0.7776], ["O", 0.8581, 0.5919, 0.8456], ["Al", 0.9224, 0.5098, 0.7828], ["Pr", 0.598, 0.16, 0.6554], ["O", 0.3193, 0.6451, 0.9598], ["O", 0.9656, 0.9596, 0.6353], ["Pr", 0.5409, 0.6169, 0.7401], ["Pr", 0.1758, 0.9393, 0.7734], ["O", 0.33, 0.6502, 0.7388], ["O", 0.1661, 0.3474, 0.6324], ["O", 0.0741, 0.7945, 0.8876], ["O", 0.579, 0.1003, 0.7031], ["Pr", 0.1496, 0.4351, 0.7239], ["O", 0.4459, 0.4896, 0.9036], ["O", 0.0522, 0.6786, 0.7941], ["O", 0.1675, 0.4551, 0.9112], ["O", 0.2234, 0.8552, 0.9607], ["Pr", 0.7897, 0.3231, 0.9314], ["Pr", 0.1401, 0.9316, 0.6727], ["O", 0.7193, 0.3677, 0.6326], ["O", 0.8238, 0.0888, 0.7774], ["O", 0.3233, 0.8607, 0.6789], ["O", 0.7823, 0.6801, 0.8933], ["Pr", 0.6288, 0.6474, 0.9342], ["Al", 0.5103, 0.3116, 0.9525], ["O", 0.0109, 0.4946, 0.9599], ["O", 0.8112, 0.884, 0.8448], ["O", 0.6726, 0.2556, 0.8637]]}, "structure_after_r2scan": {"lattice_angstrom": [[9.567, 5.524, 0.0], [-9.567, 5.524, 0.0], [0.0, 0.0, 47.208]], "sites_fractional": [["Ga", 0.9986, 0.4995, 0.5944], ["Ga", 0.1658, 0.8349, 0.5932], ["Ga", 0.9938, 0.9901, 0.5975], ["Ga", 0.1651, 0.3278, 0.5938], ["Ga", 0.3303, 0.6614, 0.5925], ["Ga", 0.3451, 0.1697, 0.5991], ["Ga", 0.5042, 0.505, 0.5987], ["Ga", 0.6688, 0.8347, 0.5868], ["Ga", 0.4969, 0.9949, 0.5925], ["Ga", 0.6724, 0.342, 0.5945], ["Ga", 0.8371, 0.663, 0.5935], ["Ga", 0.8265, 0.1653, 0.5975], ["N", 0.1654, 0.6656, 0.58], ["N", 0.3344, 0.0027, 0.5805], ["N", 0.1676, 0.1596, 0.5838], ["N", 0.3348, 0.497, 0.5813], ["N", 0.498, 0.8277, 0.5795], ["N", 0.5035, 0.3402, 0.5821], ["N", 0.6691, 0.667, 0.581], ["N", 0.835, 0.0039, 0.581], ["N", 0.6631, 0.1663, 0.5814], ["N", 0.838, 0.5, 0.5789], ["N", 0.9991, 0.8324, 0.5803], ["N", 0.9965, 0.3298, 0.5817], ["Ga", 0.1654, 0.6663, 0.5392], ["Ga", 0.3332, 0.0017, 0.5396], ["Ga", 0.1676, 0.1648, 0.5412], ["Ga", 0.3342, 0.4991, 0.5399], ["Ga", 0.4982, 0.8327, 0.538], ["Ga", 0.4999, 0.334, 0.5408], ["Ga", 0.6663, 0.6639, 0.5391], ["Ga", 0.8364, 0.0034, 0.5392], ["Ga", 0.667, 0.1675, 0.54], ["Ga", 0.8341, 0.4996, 0.5387], ["Ga", 0.9999, 0.8337, 0.5395], ["Ga", 0.9991, 0.3329, 0.5401], ["N", 0.0, 0.5, 0.5258], ["N", 0.1667, 0.8333, 0.5258], ["N", 0.0, 0.0, 0.5258], ["N", 0.1667, 0.3333, 0.5258], ["N", 0.3333, 0.6667, 0.5258], ["N", 0.3333, 0.1667, 0.5258], ["N", 0.5, 0.5, 0.5258], ["N", 0.6667, 0.8333, 0.5258], ["N", 0.5, 0.0, 0.5258], ["N", 0.6667, 0.3333, 0.5258], ["N", 0.8333, 0.6667, 0.5258], ["N", 0.8333, 0.1667, 0.5258], ["Ga", 0.0, 0.5, 0.4843], ["Ga", 0.1667, 0.8333, 0.4843], ["Ga", 0.0, 0.0, 0.4843], ["Ga", 0.1667, 0.3333, 0.4843], ["Ga", 0.3333, 0.6667, 0.4843], ["Ga", 0.3333, 0.1667, 0.4843], ["Ga", 0.5, 0.5, 0.4843], ["Ga", 0.6667, 0.8333, 0.4843], ["Ga", 0.5, 0.0, 0.4843], ["Ga", 0.6667, 0.3333, 0.4843], ["Ga", 0.8333, 0.6667, 0.4843], ["Ga", 0.8333, 0.1667, 0.4843], ["N", 0.1667, 0.6667, 0.4707], ["N", 0.3333, 1.0, 0.4707], ["N", 0.1667, 0.1667, 0.4707], ["N", 0.3333, 0.5, 0.4707], ["N", 0.5, 0.8333, 0.4707], ["N", 0.5, 0.3333, 0.4707], ["N", 0.6667, 0.6667, 0.4707], ["N", 0.8333, 1.0, 0.4707], ["N", 0.6667, 0.1667, 0.4707], ["N", 0.8333, 0.5, 0.4707], ["N", 0.0, 0.8333, 0.4707], ["N", 1.0, 0.3333, 0.4707], ["Ga", 0.1667, 0.6667, 0.4293], ["Ga", 0.3333, 1.0, 0.4293], ["Ga", 0.1667, 0.1667, 0.4293], ["Ga", 0.3333, 0.5, 0.4293], ["Ga", 0.5, 0.8333, 0.4293], ["Ga", 0.5, 0.3333, 0.4293], ["Ga", 0.6667, 0.6667, 0.4293], ["Ga", 0.8333, 1.0, 0.4293], ["Ga", 0.6667, 0.1667, 0.4293], ["Ga", 0.8333, 0.5, 0.4293], ["Ga", 0.0, 0.8333, 0.4293], ["Ga", 1.0, 0.3333, 0.4293], ["N", 0.0, 0.5, 0.4157], ["N", 0.1667, 0.8333, 0.4157], ["N", 0.0, 0.0, 0.4157], ["N", 0.1667, 0.3333, 0.4157], ["N", 0.3333, 0.6667, 0.4157], ["N", 0.3333, 0.1667, 0.4157], ["N", 0.5, 0.5, 0.4157], ["N", 0.6667, 0.8333, 0.4157], ["N", 0.5, 0.0, 0.4157], ["N", 0.6667, 0.3333, 0.4157], ["N", 0.8333, 0.6667, 0.4157], ["N", 0.8333, 0.1667, 0.4157], ["Ga", 0.0, 0.5, 0.3743], ["Ga", 0.1667, 0.8333, 0.3743], ["Ga", 0.0, 0.0, 0.3743], ["Ga", 0.1667, 0.3333, 0.3743], ["Ga", 0.3333, 0.6667, 0.3743], ["Ga", 0.3333, 0.1667, 0.3743], ["Ga", 0.5, 0.5, 0.3743], ["Ga", 0.6667, 0.8333, 0.3743], ["Ga", 0.5, 0.0, 0.3743], ["Ga", 0.6667, 0.3333, 0.3743], ["Ga", 0.8333, 0.6667, 0.3743], ["Ga", 0.8333, 0.1667, 0.3743], ["N", 0.1667, 0.6667, 0.3607], ["N", 0.3333, 1.0, 0.3607], ["N", 0.1667, 0.1667, 0.3607], ["N", 0.3333, 0.5, 0.3607], ["N", 0.5, 0.8333, 0.3607], ["N", 0.5, 0.3333, 0.3607], ["N", 0.6667, 0.6667, 0.3607], ["N", 0.8333, 1.0, 0.3607], ["N", 0.6667, 0.1667, 0.3607], ["N", 0.8333, 0.5, 0.3607], ["N", 0.0, 0.8333, 0.3607], ["N", 1.0, 0.3333, 0.3607], ["H", 0.3333, 1.0, 0.3391], ["H", 0.1667, 0.1667, 0.3391], ["H", 0.3333, 0.5, 0.3391], ["H", 0.5, 0.8333, 0.3391], ["H", 0.6667, 0.6667, 0.3391], ["H", 0.6667, 0.1667, 0.3391], ["H", 0.8333, 0.5, 0.3391], ["H", 0.0, 0.8333, 0.3391], ["H", 1.0, 0.3333, 0.3391], ["Ga", 0.9971, 0.4989, 0.9984], ["Ga", 0.1742, 0.8344, 0.9978], ["Ga", 0.9962, 0.0001, 0.9979], ["Ga", 0.1647, 0.333, 0.0002], ["Ga", 0.3276, 0.6603, 0.9988], ["Ga", 0.3283, 0.1674, 0.999], ["Ga", 0.4986, 0.497, 0.002], ["Ga", 0.6648, 0.8372, 0.9973], ["Ga", 0.5021, 0.0045, 0.0086], ["Ga", 0.6657, 0.3325, 0.0049], ["Ga", 0.8342, 0.6701, 0.9962], ["Ga", 0.8377, 0.1697, 0.9985], ["N", 0.1653, 0.666, 0.0129], ["N", 0.3335, 0.0038, 0.0137], ["N", 0.163, 0.1652, 0.0131], ["N", 0.3333, 0.5002, 0.014], ["N", 0.4951, 0.8313, 0.0126], ["N", 0.495, 0.3293, 0.0156], ["N", 0.6673, 0.6706, 0.012], ["N", 0.8302, 0.9993, 0.0127], ["N", 0.672, 0.1665, 0.0156], ["N", 0.8342, 0.5046, 0.0129], ["N", 0.0045, 0.8347, 0.0114], ["N", 0.9995, 0.3352, 0.0139], ["Ga", 0.1661, 0.6664, 0.0542], ["Ga", 0.3306, 0.0005, 0.0556], ["Ga", 0.1655, 0.1663, 0.0544], ["Ga", 0.3328, 0.4997, 0.055], ["Ga", 0.4996, 0.8302, 0.0552], ["Ga", 0.4981, 0.3325, 0.0559], ["Ga", 0.668, 0.6678, 0.0539], ["Ga", 0.8332, 0.0, 0.0541], ["Ga", 0.6699, 0.168, 0.0566], ["Ga", 0.8356, 0.503, 0.0545], ["Ga", 0.0003, 0.8335, 0.0534], ["Ga", 0.9999, 0.3339, 0.0547], ["N", 0.0, 0.5, 0.0686], ["N", 0.1667, 0.8333, 0.0686], ["N", 0.0, 0.0, 0.0686], ["N", 0.1667, 0.3333, 0.0686], ["N", 0.3333, 0.6667, 0.0686], ["N", 0.3333, 0.1667, 0.0686], ["N", 0.5, 0.5, 0.0686], ["N", 0.6667, 0.8333, 0.0686], ["N", 0.5, 0.0, 0.0686], ["N", 0.6667, 0.3333, 0.0686], ["N", 0.8333, 0.6667, 0.0686], ["N", 0.8333, 0.1667, 0.0686], ["Ga", 0.0, 0.5, 0.11], ["Ga", 0.1667, 0.8333, 0.11], ["Ga", 0.0, 0.0, 0.11], ["Ga", 0.1667, 0.3333, 0.11], ["Ga", 0.3333, 0.6667, 0.11], ["Ga", 0.3333, 0.1667, 0.11], ["Ga", 0.5, 0.5, 0.11], ["Ga", 0.6667, 0.8333, 0.11], ["Ga", 0.5, 0.0, 0.11], ["Ga", 0.6667, 0.3333, 0.11], ["Ga", 0.8333, 0.6667, 0.11], ["Ga", 0.8333, 0.1667, 0.11], ["N", 0.1667, 0.6667, 0.1236], ["N", 0.3333, 1.0, 0.1236], ["N", 0.1667, 0.1667, 0.1236], ["N", 0.3333, 0.5, 0.1236], ["N", 0.5, 0.8333, 0.1236], ["N", 0.5, 0.3333, 0.1236], ["N", 0.6667, 0.6667, 0.1236], ["N", 0.8333, 1.0, 0.1236], ["N", 0.6667, 0.1667, 0.1236], ["N", 0.8333, 0.5, 0.1236], ["N", 0.0, 0.8333, 0.1236], ["N", 1.0, 0.3333, 0.1236], ["Ga", 0.1667, 0.6667, 0.165], ["Ga", 0.3333, 1.0, 0.165], ["Ga", 0.1667, 0.1667, 0.165], ["Ga", 0.3333, 0.5, 0.165], ["Ga", 0.5, 0.8333, 0.165], ["Ga", 0.5, 0.3333, 0.165], ["Ga", 0.6667, 0.6667, 0.165], ["Ga", 0.8333, 1.0, 0.165], ["Ga", 0.6667, 0.1667, 0.165], ["Ga", 0.8333, 0.5, 0.165], ["Ga", 0.0, 0.8333, 0.165], ["Ga", 1.0, 0.3333, 0.165], ["N", 0.0, 0.5, 0.1786], ["N", 0.1667, 0.8333, 0.1786], ["N", 0.0, 0.0, 0.1786], ["N", 0.1667, 0.3333, 0.1786], ["N", 0.3333, 0.6667, 0.1786], ["N", 0.3333, 0.1667, 0.1786], ["N", 0.5, 0.5, 0.1786], ["N", 0.6667, 0.8333, 0.1786], ["N", 0.5, 0.0, 0.1786], ["N", 0.6667, 0.3333, 0.1786], ["N", 0.8333, 0.6667, 0.1786], ["N", 0.8333, 0.1667, 0.1786], ["Ga", 0.0, 0.5, 0.2201], ["Ga", 0.1667, 0.8333, 0.2201], ["Ga", 0.0, 0.0, 0.2201], ["Ga", 0.1667, 0.3333, 0.2201], ["Ga", 0.3333, 0.6667, 0.2201], ["Ga", 0.3333, 0.1667, 0.2201], ["Ga", 0.5, 0.5, 0.2201], ["Ga", 0.6667, 0.8333, 0.2201], ["Ga", 0.5, 0.0, 0.2201], ["Ga", 0.6667, 0.3333, 0.2201], ["Ga", 0.8333, 0.6667, 0.2201], ["Ga", 0.8333, 0.1667, 0.2201], ["N", 0.1667, 0.6667, 0.2336], ["N", 0.3333, 1.0, 0.2336], ["N", 0.1667, 0.1667, 0.2336], ["N", 0.3333, 0.5, 0.2336], ["N", 0.5, 0.8333, 0.2336], ["N", 0.5, 0.3333, 0.2336], ["N", 0.6667, 0.6667, 0.2336], ["N", 0.8333, 1.0, 0.2336], ["N", 0.6667, 0.1667, 0.2336], ["N", 0.8333, 0.5, 0.2336], ["N", 0.0, 0.8333, 0.2336], ["N", 1.0, 0.3333, 0.2336], ["H", 0.3333, 1.0, 0.2552], ["H", 0.1667, 0.1667, 0.2552], ["H", 0.3333, 0.5, 0.2552], ["H", 0.5, 0.8333, 0.2552], ["H", 0.6667, 0.6667, 0.2552], ["H", 0.6667, 0.1667, 0.2552], ["H", 0.8333, 0.5, 0.2552], ["H", 0.0, 0.8333, 0.2552], ["H", 1.0, 0.3333, 0.2552], ["Pr", 0.7589, 0.2564, 0.7235], ["O", 0.8719, 0.158, 0.8771], ["O", 0.9129, 0.8229, 0.7624], ["Pr", 0.9631, 0.1274, 0.6657], ["O", 0.2283, 0.3307, 0.8501], ["O", 0.3797, 0.6712, 0.8191], ["O", 0.9316, 0.2037, 0.7127], ["O", 0.8369, 0.687, 0.9572], ["O", 0.6758, 0.6182, 0.7082], ["O", 0.9304, 0.6718, 0.6782], ["Pr", 0.1909, 0.8188, 0.8468], ["Pr", 0.7487, 0.7228, 0.6632], ["O", 0.1399, 0.8458, 0.7263], ["O", 0.1265, 0.5816, 0.8501], ["Pr", 0.3162, 0.5745, 0.8723], ["O", 0.4511, 0.3574, 0.7685], ["Al", 0.5426, 0.1676, 0.834], ["Al", 0.3212, 0.821, 0.6444], ["O", 0.4805, 0.952, 0.6306], ["O", 0.8861, 0.3649, 0.8048], ["O", 0.1839, 0.8426, 0.6315], ["O", 0.3973, 0.1936, 0.6369], ["Al", 0.5925, 0.3508, 0.7828], ["O", 0.6555, 0.8337, 0.8971], ["Pr", 0.3467, 0.3558, 0.6678], ["Pr", 0.6101, 0.0044, 0.8715], ["O", 0.3818, 0.8057, 0.8906], ["O", 0.5668, 0.337, 0.9178], ["O", 0.1659, 0.3525, 0.9619], ["Pr", 0.6009, 0.4272, 0.873], ["O", 0.8889, 0.919, 0.6933], ["O", 0.7483, 0.5131, 0.7794], ["Pr", 0.4075, 0.468, 0.8127], ["O", 0.0736, 0.9273, 0.8233], ["O", 0.2, 0.4715, 0.6792], ["Pr", 0.829, 0.7317, 0.8087], ["O", 0.0662, 0.0678, 0.9027], ["O", 0.8372, 0.1801, 0.9603], ["Pr", 0.8866, 0.9994, 0.7395], ["O", 0.8349, 0.6323, 0.6309], ["Al", 0.1529, 0.4934, 0.9464], ["O", 0.5009, 0.4651, 0.9639], ["Pr", 0.3917, 0.8777, 0.7245], ["O", 0.5323, 0.309, 0.8189], ["Pr", 0.0336, 0.0888, 0.855], ["Pr", 0.2416, 0.2902, 0.9216], ["Al", 0.757, 0.1996, 0.7919], ["O", 0.8009, 0.3927, 0.6846], ["O", 0.5191, 0.5412, 0.637], ["Pr", 0.4285, 0.866, 0.9356], ["O", 0.9852, 0.0012, 0.9594], ["O", 0.1719, 0.1416, 0.6768], ["Al", 0.2822, 0.2984, 0.754], ["O", 0.6356, 0.2955, 0.9677], ["O", 0.147, 0.1263, 0.756], ["Pr", 0.8983, 0.6556, 0.7259], ["O", 0.7964, 0.1406, 0.6357], ["O", 0.5608, 0.6044, 0.8515], ["O", 0.009, 0.502, 0.6352], ["O", 0.9559, 0.4821, 0.7487], ["O", 0.5985, 0.6719, 0.7877], ["Pr", 0.0466, 0.8613, 0.9335], ["Al", 0.6946, 0.7535, 0.8689], ["Pr", 0.9171, 0.3803, 0.8561], ["O", 0.2436, 0.4158, 0.774], ["Pr", 0.8364, 0.0324, 0.9266], ["O", 0.4055, 0.0178, 0.8481], ["O", 0.6488, 0.2384, 0.77], ["O", 0.3239, 0.3833, 0.7206], ["O", 0.6291, 0.0683, 0.9183], ["O", 0.6373, 0.8421, 0.9584], ["Al", 0.9005, 0.6416, 0.8797], ["O", 0.3348, 0.1834, 0.9594], ["Al", 0.1611, 0.497, 0.6455], ["O", 0.3006, 0.6582, 0.6321], ["Al", 0.8613, 0.5083, 0.6532], ["O", 0.6411, 0.0943, 0.8186], ["O", 0.6002, 0.8563, 0.7419], ["Pr", 0.5682, 0.8718, 0.7902], ["O", 0.864, 0.4831, 0.8947], ["Pr", 0.2148, 0.6221, 0.7858], ["O", 0.3463, 0.8676, 0.7773], ["O", 0.8371, 0.5835, 0.8454], ["Al", 0.9015, 0.5033, 0.7832], ["Pr", 0.5956, 0.163, 0.6559], ["O", 0.3112, 0.6431, 0.9594], ["O", 0.9435, 0.9456, 0.6349], ["Pr", 0.52, 0.6113, 0.7404], ["Pr", 0.1537, 0.9302, 0.7729], ["O", 0.3127, 0.6465, 0.7395], ["O", 0.1625, 0.3447, 0.6328], ["O", 0.0588, 0.7901, 0.8869], ["O", 0.5612, 0.095, 0.7033], ["Pr", 0.1341, 0.4323, 0.7236], ["O", 0.4372, 0.4865, 0.9033], ["O", 0.0322, 0.6728, 0.7939], ["O", 0.157, 0.4494, 0.911], ["O", 0.2218, 0.86, 0.9594], ["Pr", 0.7736, 0.3143, 0.93], ["Pr", 0.1234, 0.9117, 0.6751], ["O", 0.7187, 0.3664, 0.632], ["O", 0.7971, 0.0889, 0.7743], ["O", 0.3058, 0.8435, 0.6797], ["O", 0.7663, 0.673, 0.8922], ["Pr", 0.6227, 0.6477, 0.9328], ["Al", 0.5059, 0.316, 0.9519], ["O", 0.0021, 0.492, 0.9593], ["O", 0.7942, 0.8798, 0.8437], ["O", 0.6561, 0.2487, 0.8631]]}, "definitions": "The barrier for holes is the channel's valence edge less the insulator's, and that for electrons is the insulator's conduction edge less the channel's. By our own rule, the glass's valence edge passes over one filled level for every 20 anions, which in oxides usually puts it 0.2 to 0.7 eV under the highest, and with nitrogen can put it further. Its conduction edge passes over up to as many empty levels that are spread over fewer than ten atoms.", "run_times": ["r²SCAN and HSE06 on the channel's crystal in our DFT code (4 atoms): 11 s on 16 vCPUs (Intel Xeon).", "melt, quench and vibrations of the glass with PET-MAD, 6 runs (100 atoms): 1,704 to 2,248 s each on 4 vCPUs (AMD EPYC).", "r²SCAN relaxation of the glass in our DFT code, 6 runs (100 atoms): 174 to 504 s each on 16 vCPUs (AMD EPYC).", "levels of the glass in our DFT code, once with HSE06 and twice with dielectric-dependent PBE0, 6 runs (100 atoms): 369 to 970 s each on 16 vCPUs (AMD EPYC, Intel Xeon).", "melt and quench of the insulator on the channel with PET-MAD, 10 runs (277 atoms): 796 to 1,995 s each on 16 vCPUs (AMD EPYC).", "r²SCAN relaxation of the stack in our DFT code, 10 runs (367 atoms): 469 to 1,145 s each on 16 vCPUs (Intel Xeon)."]}